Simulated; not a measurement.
{"formula": "Rb2NaPuOF5", "space_group": "I4mm", "property": "electric field gradients and quadrupole couplings", "method": {"name": "r²SCAN+U (U = 1 eV on Pu)", "program": "dft", "known_error": "In our tests on 74 crystals, none a known magnet or with a U, 83 quadrupole couplings lay typically 10% from the measured ones, but small ones can be far off, and in four salts with nearly degenerate d orbitals Fe's Mössbauer splittings were mostly 1.6 to 3 times too large."}, "notes": ["The gradients are for atoms at rest. Vzz is the tensor's principal value of largest size. A coupling is the size of eQVzz/h, for the isotope's tabulated quadrupole moment Q (Stone, IAEA, INDC(NDS)-0833, 2021). A site's number counts its element's sites in the structure's order.", "Spin–orbit coupling is left out, which can move the gradients at and beside Pu. In our tests it moved some heavy elements' by next to nothing, and Bi's in Bi₂Se₃ by over half.", "The remaining notes are on the crystal's structure and ground state.", "With spin–orbit coupling a gap in r²SCAN+U is usually too narrow, so it needn't be nearer the real one than the gap without.", "r²SCAN+U can choose the wrong magnetic order, or give one to a crystal that really has none."], "caution": "Some of these results are doubtful; see the notes after them.", "structure": {"cell": {"a": 6.357, "c": 8.833}, "sites": [["Rb", "4b", 0, 0.5, 0], ["Na", "2a", 0, 0, 0.24], ["Pu", "2a", 0, 0, 0.7582], ["O", "2a", 0, 0, 0.9773], ["F", "2a", 0, 0, 0.5048], ["F", "8c", 0.2509, 0.2509, 0.2465]], "relaxed_in": "r²SCAN+U (U = 1 eV on Pu)", "starting_structure": "a calculated one from the Open Quantum Materials Database"}, "values": {"sites": {"Rb": {"Vzz_1e21_V_per_m2": -2.98, "asymmetry": 0.06, "isotope": "87Rb", "quadrupole_coupling_size_MHz": 9.61, "highest_NQR_line_MHz": 4.81}, "Na": {"Vzz_1e21_V_per_m2": -0.081, "asymmetry": 0.25, "Vzz_axis": "at right angles to c", "isotope": "23Na", "quadrupole_coupling_size_MHz": 0.204, "highest_NQR_line_MHz": 0.103}, "Pu": {"Vzz_1e21_V_per_m2": null}, "O": {"Vzz_1e21_V_per_m2": -1.61, "asymmetry": 0.82, "isotope": "17O", "quadrupole_coupling_size_MHz": 0.995, "highest_NQR_line_MHz": 0.271}, "F1": {"Vzz_1e21_V_per_m2": 2.49, "asymmetry": 0.54}, "F2": {"Vzz_1e21_V_per_m2": 1.96, "asymmetry": 0.72}}}, "ground_state": {"method": "r²SCAN+U", "program": "dft", "energy_above_hull_meV_per_atom": 69, "magnetic_order": "ferromagnetic", "kind_of_order_is_decided_in_this_method": false}, "notes_on_the_results": {"notes": ["In 10²¹ V/m², Vzz comes out as +12.3 (asymmetry 0.98) at Pu. That isn't given as a value, since the f shell may be partly filled, and this calculation can't be relied on for which of its orbitals are filled.", "The gradients are those of the magnetic state, whose order, uneven filling of the orbitals or slight distortion can give a site a gradient or an asymmetry that the structure's symmetry forbids. Where it makes a site's atoms differ, the largest is given. Vzz runs from −2.98 to −1.86 at Rb. An NQR line leaves out the hyperfine field of that order, which would split it.", "Where the asymmetry is near 1, Vzz's sign and axis say little.", "The remaining notes are on the crystal's structure and ground state.", "The ground state's moments on plutonium are the spins alone, without the orbital moments that spin–orbit coupling brings. The real moments on plutonium, and their order, may be quite different, or they may vanish.", "The magnetic order is undecided, since the lowest states are too close to rank with confidence.", "An order of the f orbitals strains the crystal by up to 1.3% and shifts atoms by up to 0.07 Å, which is averaged out in the structure that is given.", "The electrons with a U may settle in several states, and this is the lowest that a search found in this cell. An order of f orbitals can distort a crystal far more here than it really does."]}, "run_times": {"this_property": ["r²SCAN+U single point with electric field gradients (10 atoms, 6×6×6 k-mesh, spin-polarised): 52 s on 4 vCPUs (AMD EPYC)."]}}